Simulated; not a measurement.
{"formula": "TlAg2UCl8", "space_group": "P-1", "property": "band gap", "method": {"name": "HSE06, without phonons or spin–orbit coupling", "program": "dft", "known_error": "We have no test on such magnets, and in our tests on four magnetic dioxides of actinides HSE06 missed the measured gap by 0.3 eV on average."}, "notes": ["The least direct gap is taken within one spin.", "Spin–orbit coupling, which is left out, may narrow this gap.", "In our tests on 202 insulators with thallium, it took 0.15 eV off the gap in the median, and up to 1.0.", "Coordinates of k are in the reciprocal axes of the conventional cell.", "The remaining notes are on the crystal's structure and ground state.", "The ground state's moments on uranium are the spins alone, without the orbital moments that spin–orbit coupling brings. The real moments on uranium, and their order, may be quite different, or they may vanish.", "r²SCAN+U can choose the wrong magnetic order, or give one to a crystal that really has none."], "caution": "The crystal's structure or ground state is in some doubt; see the notes after the results.", "structure": {"cell": {"a": 6.267, "b": 6.942, "c": 9.302, "alpha": 110.74, "beta": 92.59, "gamma": 98.28}, "sites": [["Tl", "1a", 0, 0, 0], ["Ag", "2i", 0.4719, 0.326, 0.8171], ["U", "1b", 0, 0, 0.5], ["Cl", "2i", 0.0972, 0.7474, 0.2439], ["Cl", "2i", 0.1524, 0.8021, 0.649], ["Cl", "2i", 0.3636, 0.2395, 0.5337], ["Cl", "2i", 0.4627, 0.2663, 0.065]], "relaxed_in": "r²SCAN+U (U = 1 eV on uranium)", "starting_structure": "a calculated one from the Alexandria database"}, "values": {"band_gap_eV": 1.59, "gap_type": "indirect, but nearly direct", "valence_top_at": "zone-boundary point k = (0.5, 0, −0.5)", "conduction_bottom_at": "zone-boundary point k = (0, 0, 0.5)", "least_direct_gap_eV": 1.61, "least_direct_gap_at": "zone-boundary point k = (0.5, 0, 0)", "band_gap_with_spin_orbit_eV": null, "sizes_of_the_largest_moments_within_atomic_spheres_μB": {"U": 1.07}}, "ground_state": {"method": "r²SCAN+U", "program": "dft", "energy_above_hull_meV_per_atom": 54, "band_gap_eV": 0.59, "band_gap_with_spin_orbit_eV": 0.47, "magnetic_order": "ferromagnetic", "kind_of_order_is_decided_in_this_method": false}, "notes_on_the_results": {"notes": ["Both edges belong to the majority spin.", "HSE06 with spin–orbit coupling isn't set up here for magnets. The change that the coupling makes in r²SCAN+U would leave a gap of 1.46 eV, but what it does to this partly filled shell there needn't hold in HSE06.", "The remaining notes are on the crystal's structure and ground state.", "The magnetic order is undecided, since the lowest states are too close to rank with confidence."]}, "run_times": {"this_property": ["HSE06 single point with band energies, 2 runs (12 atoms, 24 k-points, bands at 5 k-points, spin-polarised): 6.0 to 8.4 min each on 16 vCPUs (Intel Xeon).", "PBEsol+U single point, 2 runs (12 atoms, 12 k-points, spin-polarised): 19 to 26 s each on 4 vCPUs (Intel Xeon).", "PBEsol+U search for the lowest filling of the orbitals (12 atoms, 12 k-points, spin-polarised, light settings): 3.2 min on 4 vCPUs (Intel Xeon).", "Together these used 4.1 vCPU-hours."]}}